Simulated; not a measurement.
{"formula": "MnRh2Se4", "space_group": "Fd-3m", "property": "phonon spectrum", "method": {"name": "harmonic phonons by finite displacements in r²SCAN", "program": "The DFT code for the forces and phonopy 4.13 for the interpolation, with our own scripts for the force constants and sums", "known_error": "In our tests of r²SCAN on magnetic insulators, mostly with a U, the highest optical frequency at Γ, without any longitudinal shift, was typically 1% from the measured one and at worst 35% (17 crystals), and the entropy, which lacks the spins' part, up to 22% too low (4)."}, "notes": ["The force constants are from frozen waves at 3 distinct wavevectors, on a superlattice that is at least 14 Å across.", "The LO–TO splitting is from Born charges and ε∞ found by perturbation theory with PBEsol+U, on the crystal as relaxed in PBEsol+U, with a U of 3.9 eV on Mn, so the longitudinal modes and the highest frequency are less sure than the rest.", "The optical frequencies at Γ are without the shift of the longitudinal modes.", "The sums over the modes are given whether or not the crystal survives to each temperature, and leave out anharmonicity, thermal expansion and the spins' part.", "An instability between the calculated wavevectors could be missed, as could a weak one to a uniform strain.", "The Debye temperature is that of a Debye spectrum with the same mean frequency, and can lie far from the usual one, which rests on the sound waves.", "The dispersion's lines are in the reciprocal axes of the conventional cell, and run from Γ up to the wave that doubles the primitive cell. A point with * is interpolated, which is least sure for the lowest branches, and can make a real mode imaginary. At ζ = 0 the longitudinal modes have their shift for that direction.", "The remaining notes are on the crystal's structure and ground state.", "r²SCAN can choose the wrong magnetic order, or give one to a crystal that really has none."], "caution": "The crystal's structure or ground state is in some doubt; see the notes after the results.", "structure": {"origin_choice": 2, "cell": {"a": 10.517}, "sites": [["Mn", "8a", 0.125, 0.125, 0.125], ["Rh", "16d", 0.5, 0.5, 0.5], ["Se", "32e", 0.2632, 0.2632, 0.2632]], "relaxed_in": "r²SCAN", "starting_structure": "a calculated one from the Alexandria database"}, "values": {"has_imaginary_modes": false, "highest_frequency_cm-1": 259, "optical_frequencies_at_gamma_cm-1": [96, 96, 96, 118, 118, 118, 118, 118, 118, 162, 162, 162, 162, 162, 171, 171, 201, 201, 201, 201, 201, 201, 207, 222, 222, 229, 229, 229, 229, 237, 237, 237, 238, 238, 238, 240, 255, 255, 255], "highest_longitudinal_frequency_at_gamma_cm-1": 256, "frequencies_at_zone_boundary_cm-1": {"L": [49, 49, 78, 78, 86, 104, 115, 115, 123, 130, 130, 133, 140, 148, 148, 171, 171, 172, 172, 172, 193, 193, 200, 200, 208, 208, 218, 218, 221, 225, 228, 228, 233, 233, 235, 236, 236, 244, 250, 251, 251, 259], "X": [70, 70, 71, 71, 107, 107, 111, 111, 123, 123, 128, 128, 144, 144, 161, 161, 170, 170, 174, 174, 189, 189, 196, 196, 215, 215, 221, 221, 222, 222, 223, 223, 231, 231, 235, 235, 238, 238, 249, 249, 252, 252]}, "dispersion_cm-1": {"(ζ, 0, 0)": {"ζ = 0": [0, 0, 0, 96, 96, 96, 118, 118, 118, 118, 118, 119, 162, 162, 162, 162, 162, 171, 171, 201, 201, 201, 201, 201, 202, 207, 222, 222, 229, 229, 229, 229, 237, 237, 237, 238, 238, 238, 240, 255, 255, 256], "ζ = 1/2*": [38, 38, 65, 89, 89, 104, 112, 116, 116, 123, 123, 127, 145, 164, 164, 164, 170, 171, 173, 187, 187, 187, 193, 202, 213, 213, 220, 222, 225, 225, 227, 232, 233, 235, 235, 237, 237, 238, 247, 253, 253, 255], "ζ = 1": [70, 70, 71, 71, 107, 107, 111, 111, 123, 123, 128, 128, 144, 144, 161, 161, 170, 170, 174, 174, 189, 189, 196, 196, 215, 215, 221, 221, 222, 222, 223, 223, 231, 231, 235, 235, 238, 238, 249, 249, 252, 252]}, "(ζ, ζ, 0)": {"ζ = 0": [0, 0, 0, 96, 96, 96, 118, 118, 118, 118, 118, 119, 162, 162, 162, 162, 162, 171, 171, 201, 201, 201, 201, 201, 202, 207, 222, 222, 229, 229, 229, 229, 237, 237, 237, 238, 238, 238, 240, 255, 255, 256], "ζ = 1/2*": [48, 54, 78, 82, 94, 101, 103, 115, 118, 124, 125, 141, 144, 160, 161, 161, 162, 173, 174, 174, 179, 194, 199, 209, 209, 212, 218, 220, 222, 225, 227, 227, 229, 233, 236, 236, 238, 242, 249, 250, 252, 256], "ζ = 1": [70, 70, 71, 71, 107, 107, 111, 111, 123, 123, 128, 128, 144, 144, 161, 161, 170, 170, 174, 174, 189, 189, 196, 196, 215, 215, 221, 221, 222, 222, 223, 223, 231, 231, 235, 235, 238, 238, 249, 249, 252, 252]}, "(ζ, ζ, ζ)": {"ζ = 0": [0, 0, 0, 96, 96, 96, 118, 118, 118, 118, 118, 119, 162, 162, 162, 162, 162, 171, 171, 201, 201, 201, 201, 201, 202, 207, 222, 222, 229, 229, 229, 229, 237, 237, 237, 238, 238, 238, 240, 255, 255, 256], "ζ = 1/4*": [29, 29, 62, 91, 92, 92, 117, 117, 120, 120, 121, 125, 155, 155, 167, 169, 169, 172, 172, 173, 194, 194, 204, 204, 207, 207, 220, 220, 225, 228, 228, 230, 234, 235, 235, 237, 237, 240, 247, 253, 253, 257], "ζ = 1/2": [49, 49, 78, 78, 86, 104, 115, 115, 123, 130, 130, 133, 140, 148, 148, 171, 171, 172, 172, 172, 193, 193, 200, 200, 208, 208, 218, 218, 221, 225, 228, 228, 233, 233, 235, 236, 236, 244, 250, 251, 251, 259]}}, "density_of_states": {"bin_width_cm-1": 20, "percent_of_modes": [0, 1, 2, 4, 5, 7, 8, 6, 12, 6, 12, 23, 11]}, "mean_frequency_cm-1": 177, "mean_frequency_by_element_cm-1": {"Mn": 166, "Rh": 189, "Se": 174}, "debye_temperature_of_the_mean_frequency_K": 340, "widest_gap_cm-1": 0, "zero_point_energy_meV_per_atom": 33.0, "vibrational_free_energy_meV_per_atom": {"50 K": 33, "100 K": 30, "200 K": 12, "298 K": -15, "600 K": -143, "1000 K": -372}, "vibrational_entropy_J_per_K_mol_atoms": {"50 K": 2.6, "100 K": 9.6, "200 K": 22.5, "298 K": 31.5, "600 K": 48.4, "1000 K": 61.0}, "isochoric_heat_capacity_J_per_K_mol_atoms": {"50 K": 5.7, "100 K": 14.9, "200 K": 21.6, "298 K": 23.3, "600 K": 24.5, "1000 K": 24.8}, "isochoric_specific_heat_at_298_K_J_per_g_K": 0.283, "mean_on_site_force_constant_N_per_m": {"Mn": 99, "Rh": 241, "Se": 156}, "rms_displacement_along_one_axis_at_298_K_Å": {"Mn": 0.092, "Rh": 0.072, "Se": 0.08}, "rms_displacement_along_one_axis_at_0_K_Å": {"Mn": 0.046, "Rh": 0.033, "Se": 0.038}}, "ground_state": {"method": "r²SCAN", "program": "dft", "energy_above_hull_meV_per_atom": 0, "magnetic_order": "antiferromagnetic"}, "notes_on_the_results": {"notes": ["The zone's boundary is listed only where a wave doubles the cell. The softest mode there has 58% of its kinetic energy on Se and 36% on Rh, and moves the atoms mostly across the wavevector.", "The spectrum has no gap wider than 6 cm⁻¹.", "The forces are those of its calculated antiferromagnetic order at 0 K.", "The remaining notes are on the crystal's structure and ground state.", "Without a U, the gap in r²SCAN of a compound with moments on an open d shell can be several times too narrow."]}, "run_times": {"this_property": ["r²SCAN single point (14 atoms, 6×6×6 k-mesh, spin-polarised): 37 s on 4 vCPUs (AMD EPYC).", "r²SCAN single point, 14 runs (spin-polarised): from 55 s (14 atoms, 6×6×6 k-mesh) to 3.0 min (28 atoms, 108 k-points) on 16 vCPUs (AMD EPYC), summing to 28 min.", "PBEsol+U single point, 3 runs (14 atoms, spin-polarised): from 7 s (3×3×3 k-mesh) to 15 s (5×5×5 k-mesh) on 4 vCPUs (AMD EPYC), summing to 37 s.", "PBEsol+U relaxation (14 atoms, 4×4×4 k-mesh, spin-polarised, 5 steps): 22 s on 4 vCPUs (AMD EPYC).", "PBEsol+U single point with band energies, 2 runs (14 atoms, 5×5×5 k-mesh, spin-polarised): 23 s (bands at 13 k-points) and 30 s (bands at 34 k-points) on 4 vCPUs (AMD EPYC).", "PBEsol+U DFPT permittivity and Born charges with their ground state (14 atoms, 5×5×5 k-mesh, further k-points of its own for the field's response, spin-polarised): 45 s on 16 vCPUs (AMD EPYC).", "phonopy, phonon spectrum and thermal properties from given force constants (14 atoms): 3 s on 4 vCPUs (AMD EPYC).", "phonopy, phonon density of states from given force constants (14 atoms): 2 s on 4 vCPUs (AMD EPYC).", "phonopy, phonon dispersion from given force constants (14 atoms): 2 s on 4 vCPUs (AMD EPYC).", "Together these used 7.8 vCPU-hours."]}}